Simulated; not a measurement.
{"formula": "Hf4ZrGa", "space_group": "C2/m", "property": "optical response and colour of a metal", "method": {"name": "r²SCAN", "program": "dft", "known_error": "In our tests on 21 metals, its reflectance near 633 nm missed the measured one by 4 percentage points in the median, but by 19 to 28 in copper, TiN and AuAl₂, and in an earlier test by 38 in VN."}, "notes": ["The spectrum is that of independent particles, without local fields or spin–orbit coupling. The free electrons' damping isn't calculated, but taken as 0.1 eV. The transitions between bands are smeared by 0.1 eV, and their lifetimes, which would smooth peaks and dips, are left out.", "A reflectance is a flat surface's at normal incidence, and the colour is that of its mirror reflection in daylight. They and ε are means over polarisations. The film is free-standing and has that mean ε, and the sunlight is AM1.5G. The sphere is far smaller than the wavelength, and a value for a range is a mean over photon energy.", "The lowest plasmon is taken as the first energy at which ε₁ rises through zero with an ε₂ under 2, or under 5 if that zero is sharp. The strongest peak of energy loss can lie far higher. Over 8 eV ε₁ often grazes zero, so the plasmon can be many eV wide, and another zero could have counted. Its energy hasn't been tested against measurement."], "values": {"unscreened_plasma_energy_of_free_electrons_eV": 3.14, "least_unscreened_plasma_energy_over_polarisations_eV": 2.91, "polarisation_of_plasmon_and_onset": "in the direction in which the crystal conducts best", "lowest_plasmon_eV": 16.93, "interband_onset_eV": null, "reflectance_percent": {"450 nm": 51, "550 nm": 56, "633 nm": 60, "650 nm": 61}, "permittivity_at_633_nm": {"ε1": -5.6, "ε2": 22}, "interband_ε2": {"0.5 eV": 87, "0.75 eV": 60, "1 eV": 46, "1.25 eV": 41, "1.5 eV": 33, "2 eV": 21, "3 eV": 15, "5 eV": 9.3}, "plasmonic_quality_−ε1/ε2_at_633_nm": 0.25, "colour_CIELAB": {"L*": 80, "a*": 1, "b*": 5, "C*": 5}, "sunlight_absorbed_by_an_opaque_piece_percent": 38, "daylight_through_a_10_nm_film_percent": 23, "width_of_hyperbolic_range_eV": 0.0, "absorption_of_a_small_sphere_in_water_um2_per_um3": {"400 to 700 nm": 15, "700 to 1350 nm": 4.1}, "mean_interband_ε2_from_800_to_2500_nm": 50}, "structure": {"cell": {"a": 10.08, "b": 4.196, "c": 6.349, "beta": 110.64}, "sites": [["Hf", "4i", 0.3282, 0, 0.6631], ["Hf", "4i", 0.3421, 0, 0.1799], ["Zr", "2a", 0, 0, 0], ["Ga", "2c", 0, 0, 0.5]], "relaxed_in": "r²SCAN", "starting_structure": "a calculated one from the Alexandria database"}, "ground_state": {"method": "r²SCAN", "program": "dft", "energy_above_hull_meV_per_atom": 105, "magnetic_order": "none"}, "notes_on_the_results": {"notes": ["The free electrons' plasma energy is 3.14 eV (3.6 along c, 2.9 along b and 2.9 perpendicular to the bc plane). The plasmon is given for light polarised in the direction in which the crystal conducts best. That polarisation's ε₁ first rises through zero at 0.89 eV, but with an ε₂ of 47 that is too damped to count as a plasmon. The lowest zero that is sharp, or has little loss, is the plasmon at 16.93 eV.", "For light polarised in the direction in which the crystal conducts best, the ε₂ of the transitions between bands is already over 1 at 0.3 eV, the lowest energy that is looked at, so no onset is given. A clear window, in which it stays under 1 just above the plasmon, is looked for only where the plasmon lies under 5 eV.", "At 633 nm, depending on the polarisation, the reflectance runs from 57 to 63%, a contrast of 6 points.", "The absorption of a small sphere of it in water has no strong, clear peak between 0.5 and 5 eV, but rises to 57 μm² per μm³ by 5 eV. The sphere's plasmon needs ε₁ near −3.5 and a small ε₂.", "From 2.64 eV to 3.36 eV, ε₁ is negative for one polarisation and positive for another, and that is the widest of several such stretches. But to count as hyperbolic it has to be larger in size than ε₂ in both, and no such range is 0.05 eV wide. Within that stretch it comes nearest at 3.24 eV, where ε is −3.5 + 14i at 8° from a and 0.75 + 15i along b."]}, "run_times": {"this_property": ["r²SCAN single point with independent-particle optics (6 atoms, 525 k-points, 128 bands, k·p interpolation between the k-points): 3.8 min on 4 vCPUs (Intel Xeon)."]}}